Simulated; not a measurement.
{"formula": "Zr2As", "space_group": "P-62m", "property": "orbital make-up of the electronic states", "method": {"name": "r²SCAN, with Löwdin's projections of the states", "program": "our DFT code", "known_error": "In our tests on 61 crystals, our DFT code and VASP agreed within 0.05 eV on a centre and 1 point on a share nine times in ten, but another choice of orbitals often changes a share by 10 to 60% of itself, and typically moves a centre by 0.1 eV, or by 0.3 for an early metal's d and 0.7 for a metal's p."}, "notes": ["Our DFT code projects the states on free atoms' orbitals, made orthogonal by Löwdin's method, and our own script averages over energy, so counts and shares are approximate.", "A shell's centre is the mean energy of the middle 80% of its filled states, over all its element's atoms, and its marks are the means around their 10% and 90% points. Its count includes its share of the bonds, so a formally empty shell has one too.", "Energies are from the Fermi level, and states are counted down to −17 eV. A shell may have gaps between its marks, so its centre is a mean and needn't be a level. Weight in a distant band can pull a mark far out, and the centre too.", "Densities of states are of both spins, and are converged to about 5%, except beside narrow peaks and in dips. Those at the Fermi level are averaged over about 0.1 eV, so beside a steep edge they take in its tail.", "The rest of the states lies in shells that aren't named, such as most elements' outer s, or in no orbital, as between the atoms. Most metals' empty p shells aren't projected on, so their neighbours' counts and shares take in part of that weight."], "caution": "The crystal's structure or ground state is in some doubt; see the notes after the results.", "values": {"filled_shells": {"Zr 4d": {"electrons_per_atom": 3.2, "centre_eV": -2.29, "lower_mark_eV": -6.1, "upper_mark_eV": -0.7}, "As 4s": {"electrons_per_atom": 1.5, "centre_eV": -12.21, "lower_mark_eV": -12.6, "upper_mark_eV": -11.0}, "As 4p": {"electrons_per_atom": 3.7, "centre_eV": -4.43, "lower_mark_eV": -5.7, "upper_mark_eV": -2.9}}, "states_at_the_fermi_level_per_eV_per_atom": 0.73, "mean_states_per_eV_per_atom_in_ranges_from_the_fermi_level": {"−1.5 to 0 eV": 0.63, "−0.3 to 0 eV": 0.38, "0 to 0.3 eV": 1.24, "0 to 1.5 eV": 0.75}, "shares_at_the_fermi_level_percent": {"Zr 4d": 87, "As 4p": 5, "the rest": 7}, "states_at_the_fermi_level_per_eV_per_atom_of_its_element": {"Zr 4d": 0.95, "As 4s": 0.01, "As 4p": 0.12}}, "structure": {"cell": {"a": 7.338, "c": 3.839}, "sites": [["Zr", "3f", 0.4091, 0, 0], ["Zr", "3g", 0.7449, 0, 0.5], ["As", "1a", 0, 0, 0], ["As", "2d", "1/3", "2/3", 0.5]], "relaxed_in": "r²SCAN", "starting_structure": "a calculated one from the Alexandria database"}, "ground_state": {"method": "r²SCAN", "program": "our DFT code", "energy_above_hull_meV_per_atom": 46, "magnetic_order": "none"}, "notes_on_the_results": {"notes": ["Within 1.5 eV of the Fermi level the density of states, per eV and atom and averaged over about 0.1 eV, is highest (1.46) at the lower end of that range. Within 1.5 eV of the Fermi level it is lowest (0.23) at −0.65 eV.", "The remaining notes are on the crystal's structure and ground state.", "Another structure of this formula, one built by analogy with a form of Hf₂As, in space group Pnnm, lies 44 meV per atom below the crystal."]}, "run_times": {"this_property": ["Our DFT code, r²SCAN single point with density of states (9 atoms, 324 k-points, 2,057-point k-mesh for the density of states): 45 s on 16 vCPUs (Intel Xeon)."]}}